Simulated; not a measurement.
{"formula": "Y3Pt7Ga4", "space_group": "C2/m", "property": "optical response and colour of a metal", "method": {"name": "r²SCAN", "program": "dft", "known_error": "In our tests on 21 metals, its reflectance near 633 nm missed the measured one by 4 percentage points in the median, but by 19 to 28 in copper, TiN and AuAl₂, and in an earlier test by 38 in VN."}, "notes": ["The spectrum is that of independent particles, without local fields or spin–orbit coupling. The free electrons' damping isn't calculated, but taken as 0.1 eV. The transitions between bands are smeared by 0.1 eV, and their lifetimes, which would smooth peaks and dips, are left out.", "A reflectance is a flat surface's at normal incidence, and the colour is that of its mirror reflection in daylight. They and ε are means over polarisations. The film is free-standing and has that mean ε, and the sunlight is AM1.5G. The sphere is far smaller than the wavelength, and a value for a range is a mean over photon energy.", "The lowest plasmon is taken as the first energy at which ε₁ rises through zero with an ε₂ under 2, or under 5 if that zero is sharp. The strongest peak of energy loss can lie far higher. Over 8 eV ε₁ often grazes zero, so the plasmon can be many eV wide, and another zero could have counted. Its energy hasn't been tested against measurement."], "values": {"unscreened_plasma_energy_of_free_electrons_eV": 3.09, "least_unscreened_plasma_energy_over_polarisations_eV": 2.56, "polarisation_of_plasmon_and_onset": "in the direction in which the crystal conducts best", "lowest_plasmon_eV": 13.8, "interband_onset_eV": null, "reflectance_percent": {"450 nm": 50, "550 nm": 50, "633 nm": 50, "650 nm": 50}, "permittivity_at_633_nm": {"ε1": 2.3, "ε2": 18}, "interband_ε2": {"0.5 eV": 73, "0.75 eV": 44, "1 eV": 31, "1.25 eV": 30, "1.5 eV": 24, "2 eV": 18, "3 eV": 15, "5 eV": 6.5}, "colour_CIELAB": {"L*": 76, "a*": -1, "b*": 0, "C*": 1}, "sunlight_absorbed_by_an_opaque_piece_percent": 44, "daylight_through_a_10_nm_film_percent": 24, "width_of_hyperbolic_range_eV": 0.0, "absorption_of_a_small_sphere_in_water_um2_per_um3": {"400 to 700 nm": 15, "700 to 1350 nm": 5.6}, "mean_interband_ε2_from_800_to_2500_nm": 38}, "structure": {"cell": {"a": 15.445, "b": 4.067, "c": 9.617, "beta": 125}, "sites": [["Y", "2a", 0, 0, 0], ["Y", "4i", 0.3266, 0, 0.3311], ["Pt", "2c", 0, 0, 0.5], ["Pt", "4i", 0.1629, 0, 0.426], ["Pt", "4i", 0.3097, 0, 0.9563], ["Pt", "4i", 0.4942, 0, 0.7156], ["Ga", "4i", 0.1154, 0, 0.837], ["Ga", "4i", 0.3362, 0, 0.7278]], "relaxed_in": "r²SCAN", "starting_structure": "a calculated one from the Alexandria database"}, "ground_state": {"method": "r²SCAN", "program": "dft", "energy_above_hull_meV_per_atom": 16, "magnetic_order": "none"}, "notes_on_the_results": {"notes": ["The free electrons' plasma energy is 3.09 eV (3.5 along b, 3.1 at 3° from c and 2.6 nearly perpendicular to the bc plane). The plasmon is given for light polarised in the direction in which the crystal conducts best. That polarisation's ε₁ first rises through zero at 0.87 eV, but with an ε₂ of 32 that is too damped to count as a plasmon. The lowest zero that is sharp, or has little loss, is the plasmon at 13.80 eV.", "For light polarised in the direction in which the crystal conducts best, the ε₂ of the transitions between bands is already over 1 at 0.3 eV, the lowest energy that is looked at, so no onset is given. A clear window, in which it stays under 1 just above the plasmon, is looked for only where the plasmon lies under 5 eV.", "At 633 nm, by axis, ε is −0.19 + 17i at 26° from a, 3.2 + 22i along b and 4.0 + 17i at 61° from c. Depending on the polarisation, the reflectance runs from 47 to 53%, a contrast of 5 points by the unrounded values.", "The absorption of a small sphere of it in water has no strong, clear peak between 0.5 and 5 eV, but rises to 69 μm² per μm³ by 5 eV. The sphere's plasmon needs ε₁ near −3.5 and a small ε₂.", "From 4.99 eV to 8 eV, the highest that is looked at, ε₁ is negative for one polarisation and positive for another, and that is the widest of several such stretches. But to count as hyperbolic it has to be larger in size than ε₂ in both, and no such range is 0.05 eV wide. Within that stretch it comes nearest at 5.46 eV, where ε is −0.65 + 5.5i along b and 0.71 + 6.1i at 14° from a."]}, "run_times": {"this_property": ["r²SCAN single point with independent-particle optics (14 atoms, 288 k-points, 230 bands, k·p interpolation between the k-points): 98 s on 16 vCPUs (AMD EPYC)."]}}